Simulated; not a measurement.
{"formula": "BaMg2Ir2", "space_group": "I4/mmm", "property": "electric field gradients and quadrupole couplings", "method": {"name": "r²SCAN", "program": "dft", "known_error": "These runs use's own PAW data, which differ from the ground state's."}, "notes": ["The gradients are for atoms at rest. Vzz is the tensor's principal value of largest size. A coupling is the size of eQVzz/h, for the isotope's tabulated quadrupole moment Q (Stone, IAEA, INDC(NDS)-0833, 2021).", "Spin–orbit coupling is left out, which can move the gradients at and beside Ir. In our tests it moved some heavy elements' by next to nothing, and Bi's in Bi₂Se₃ by over half."], "caution": "Some of these results are doubtful; see the notes after them.", "values": {"sites": {"Ba": {"Vzz_1e21_V_per_m2": 4.73, "asymmetry": 0.0, "isotope": "137Ba", "quadrupole_coupling_size_MHz": 27.0, "highest_NQR_line_MHz": 13.5}, "Mg": {"Vzz_1e21_V_per_m2": 0.92, "asymmetry": 0.0, "isotope": "25Mg", "quadrupole_coupling_size_MHz": 4.43, "highest_NQR_line_MHz": 1.33}, "Ir": {"Vzz_1e21_V_per_m2": 8.21, "asymmetry": 0.0, "Vzz_axis": "along c (towards a neighbouring Ir)", "isotope": "191Ir", "quadrupole_coupling_size_MHz": 162, "highest_NQR_line_MHz": 81.0}}}, "structure": {"cell": {"a": 4.478, "c": 11.041}, "sites": [["Ba", "2a", 0, 0, 0], ["Mg", "4d", 0, 0.5, 0.25], ["Ir", "4e", 0, 0, 0.3893]], "relaxed_in": "r²SCAN", "starting_structure": "a calculated one from the Open Quantum Materials Database"}, "ground_state": {"method": "r²SCAN", "program": "dft", "energy_above_hull_meV_per_atom": 72, "magnetic_order": "none"}, "notes_on_the_results": {"notes": ["By Löwdin's projections in the DFT code, Ir's d orbitals hold 8.46 electrons, and dxy + dx²−y² − (dxz + dyz)/2 − dz² is +0.37, with z along the axis of Vzz. These counts move charge from anions to cations, so they compare only between sites with like neighbours, and to about 0.03 electron. A positive imbalance makes Vzz more positive, but uneven p orbitals, which aren't counted, often outweigh it.", "The gradient at Ir is less sure than the known error says.", "At Ba and Mg, a coarser mesh of k-points may change the gradient by up to a quarter, or by 0.04 × 10²¹ V/m² where it is small.", "The remaining notes are on the crystal's structure and ground state.", "Spin–orbit coupling takes the ground state's density of states at the Fermi level from 0.16 to 0.20 per eV per atom."]}, "run_times": {"this_property": ["r²SCAN single point with electric field gradients (5 atoms, 3,888 k-points): 39 s on 4 vCPUs (Intel Xeon).", "r²SCAN single point with electric field gradients on a coarser k-mesh as a check (5 atoms, 1,600 k-points): 14 s on 4 vCPUs (Intel Xeon).", "r²SCAN single point (5 atoms, 864 k-points): 12 s on 4 vCPUs (AMD EPYC).", "Together these used 4.3 vCPU-minutes."]}}